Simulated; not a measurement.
{"formula": "La3Rh2Ge3", "space_group": "Cmcm", "property": "optical response and colour of a metal", "method": {"name": "r²SCAN", "program": "dft", "known_error": "In our tests on 21 metals, its reflectance near 633 nm missed the measured one by 4 percentage points in the median, but by 19 to 28 in copper, TiN and AuAl₂, and in an earlier test by 38 in VN."}, "notes": ["The spectrum is that of independent particles, without local fields or spin–orbit coupling. The free electrons' damping isn't calculated, but taken as 0.1 eV. The transitions between bands are smeared by 0.1 eV, and their lifetimes, which would smooth peaks and dips, are left out.", "A reflectance is a flat surface's at normal incidence, and the colour is that of its mirror reflection in daylight. They and ε are means over polarisations. The film is free-standing and has that mean ε, and the sunlight is AM1.5G. The sphere is far smaller than the wavelength, and a value for a range is a mean over photon energy.", "r²SCAN misplaces the f levels of La, so the transitions from or to them are unreliable.", "The lowest plasmon is taken as the first energy at which ε₁ rises through zero with an ε₂ under 2, or under 5 if that zero is sharp. The strongest peak of energy loss can lie far higher. Over 8 eV ε₁ often grazes zero, so the plasmon can be many eV wide, and another zero could have counted. Its energy hasn't been tested against measurement."], "structure": {"cell": {"a": 4.303, "b": 11.411, "c": 14.991}, "sites": [["La", "4c", 0, 0.1534, 0.25], ["La", "8f", 0, 0.4273, 0.105], ["Rh", "8f", 0, 0.2843, 0.6054], ["Ge", "4c", 0, 0.8519, 0.25], ["Ge", "8f", 0, 0.1507, 0.037]], "relaxed_in": "r²SCAN", "starting_structure": "a calculated one from the Alexandria database"}, "values": {"unscreened_plasma_energy_of_free_electrons_eV": 2.54, "least_unscreened_plasma_energy_over_polarisations_eV": 1.72, "polarisation_of_plasmon_and_onset": "along a", "lowest_plasmon_eV": 14.04, "interband_onset_eV": null, "reflectance_percent": {"450 nm": 47, "550 nm": 48, "633 nm": 48, "650 nm": 48}, "permittivity_at_633_nm": {"ε1": 2.8, "ε2": 16}, "interband_ε2": {"0.5 eV": 62, "0.75 eV": 42, "1 eV": 33, "1.25 eV": 21, "1.5 eV": 17, "2 eV": 16, "3 eV": 12, "5 eV": 8.4}, "colour_CIELAB": {"L*": 75, "a*": 0, "b*": 1, "C*": 1}, "sunlight_absorbed_by_an_opaque_piece_percent": 47, "daylight_through_a_10_nm_film_percent": 28, "width_of_hyperbolic_range_eV": 0.0, "absorption_of_a_small_sphere_in_water_um2_per_um3": {"400 to 700 nm": 16, "700 to 1350 nm": 6.6}, "mean_interband_ε2_from_800_to_2500_nm": 32}, "ground_state": {"method": "r²SCAN", "program": "dft", "energy_above_hull_meV_per_atom": 61, "magnetic_order": "none"}, "notes_on_the_results": {"notes": ["The free electrons' plasma energy is 2.54 eV (3.4 along a, 1.7 along b and 2.3 along c). The plasmon is given for light polarised along a, where the crystal conducts best. That polarisation's ε₁ first rises through zero at 2.18 eV, but with an ε₂ of 14 that is too damped to count as a plasmon. The lowest zero that is sharp, or has little loss, is the plasmon at 14.04 eV.", "For light polarised along a, the ε₂ of the transitions between bands is already over 1 at 0.3 eV, the lowest energy that is looked at, so no onset is given. A clear window, in which it stays under 1 just above the plasmon, is looked for only where the plasmon lies under 5 eV.", "At 633 nm, by axis, ε is −0.95 + 16i along a, 4.5 + 14i along b and 4.9 + 19i along c. Depending on the polarisation, it reflects 51% along a, 43% along b and 50% along c, a contrast of 8 points.", "The absorption of a small sphere of it in water has no strong, clear peak between 0.5 and 5 eV, but rises to 56 μm² per μm³ by 5 eV. The sphere's plasmon needs ε₁ near −3.5 and a small ε₂.", "From 2.78 eV to 4.61 eV, ε₁ is negative for one polarisation and positive for another, and that is the widest of several such stretches. But to count as hyperbolic it has to be larger in size than ε₂ in both, and no such range is 0.05 eV wide. Within that stretch it comes nearest at 3.08 eV, where ε is 0.20 + 12i along a, 1.6 + 11i along b and −1.9 + 12i along c."]}, "run_times": {"this_property": ["r²SCAN single point with independent-particle optics (16 atoms, 160 k-points, 40-point k-mesh for the optics, 306 bands, k·p interpolation between the k-points): 6.3 min on 4 vCPUs (Intel Xeon)."]}}